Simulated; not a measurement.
{"formula": "CuBe2GaTe4", "space_group": "I-42m", "property": "shifts of the vibrations at Γ with pressure", "method": {"name": "harmonic modes at Γ, from force constants by displacements in r²SCAN+rVV10, in cells with 2% less and more volume, with the shape and atoms relaxed", "program": "The DFT code, with our own scripts for the modes and their slopes", "known_error": "In our tests on 14 insulators without moments, half of 62 measured slopes, all under 10 cm⁻¹ per GPa, were met within 0.4, and nine in ten within 1.1."}, "notes": ["A Grüneisen parameter is −d ln ν/d ln V, and a slope is that times the frequency over the bulk modulus, both at zero pressure and 0 K.", "In our tests, two codes' Grüneisen parameters differed by up to 0.15 for lines above 170 cm⁻¹, and mostly by up to 0.4 for those from 90 to 150, and none under 90 was compared. For a line near 90 cm⁻¹ that pressure softens fast, they were −5.9 and −4.4.", "Polar modes are taken at their transverse frequencies.", "The values leave out spin–orbit coupling.", "The remaining notes are on the crystal's structure and ground state.", "r²SCAN+rVV10 puts Cu's and Ag's filled d levels too high, so such a compound's gap is typically 0.6 to 1.1 eV too narrow, and can close.", "With spin–orbit coupling a gap in r²SCAN+rVV10 is usually too narrow, so it needn't be nearer the real one than the gap without."], "structure": {"cell": {"a": 5.818, "c": 11.63}, "sites": [["Cu", "2a", 0, 0, 0], ["Be", "4d", 0, 0.5, 0.25], ["Ga", "2b", 0, 0, 0.5], ["Te", "8i", 0.2443, 0.2443, 0.1332]], "relaxed_in": "r²SCAN+rVV10", "starting_structure": "a calculated one, made by putting other elements into a structure from the Materials Project or the Crystallography Open Database and relaxing it with the learned potential PET-OMat"}, "values": {"highest_mode_slope_cm-1_per_GPa": 9.3, "highest_mode_gruneisen_parameter": 1.18, "least_gruneisen_parameter_of_modes_from_50_cm-1": -0.6, "modes": [{"frequency_cm-1": 77, "symmetry": "E", "allowed_in": "Raman and infrared", "gruneisen_parameter": -0.6, "slope_cm-1_per_GPa": -0.8, "kinetic_energy_and_motion": "Te 76%, Cu 16%"}, {"frequency_cm-1": 90, "symmetry": "B2", "allowed_in": "Raman and infrared", "gruneisen_parameter": 0.4, "slope_cm-1_per_GPa": 0.7, "kinetic_energy_and_motion": "Te 51%, Cu 28%, Ga 22%"}, {"frequency_cm-1": 95, "symmetry": "E", "allowed_in": "Raman and infrared", "gruneisen_parameter": 0.0, "slope_cm-1_per_GPa": -0.1, "kinetic_energy_and_motion": "Te 69%, Ga 17%"}, {"frequency_cm-1": 116, "symmetry": "B1", "allowed_in": "Raman", "gruneisen_parameter": 0.1, "slope_cm-1_per_GPa": 0.2, "kinetic_energy_and_motion": "Te 95%"}, {"frequency_cm-1": 132, "symmetry": "A2", "allowed_in": "neither Raman nor infrared", "gruneisen_parameter": 1.3, "slope_cm-1_per_GPa": 2.9, "kinetic_energy_and_motion": "Te 100%"}, {"frequency_cm-1": 146, "symmetry": "A1", "allowed_in": "Raman", "gruneisen_parameter": 1.4, "slope_cm-1_per_GPa": 3.4, "kinetic_energy_and_motion": "Te 100%"}, {"frequency_cm-1": 156, "symmetry": "A1", "allowed_in": "Raman", "gruneisen_parameter": 1.3, "slope_cm-1_per_GPa": 3.4, "kinetic_energy_and_motion": "Te 100%"}, {"frequency_cm-1": 174, "symmetry": "E", "allowed_in": "Raman and infrared", "gruneisen_parameter": 2.09, "slope_cm-1_per_GPa": 6.1, "kinetic_energy_and_motion": "Cu 61%, Te 37%; stretches Cu–Te"}, {"frequency_cm-1": 185, "symmetry": "B2", "allowed_in": "Raman and infrared", "gruneisen_parameter": 2.07, "slope_cm-1_per_GPa": 6.4, "kinetic_energy_and_motion": "Cu 62%, Te 31%; stretches Cu–Te"}, {"frequency_cm-1": 212, "symmetry": "E", "allowed_in": "Raman and infrared", "gruneisen_parameter": 1.42, "slope_cm-1_per_GPa": 5.0, "kinetic_energy_and_motion": "Ga 65%, Te 34%"}, {"frequency_cm-1": 224, "symmetry": "B2", "allowed_in": "Raman and infrared", "gruneisen_parameter": 1.47, "slope_cm-1_per_GPa": 5.5, "kinetic_energy_and_motion": "Ga 60%, Te 39%"}, {"frequency_cm-1": 374, "symmetry": "B1", "allowed_in": "Raman", "gruneisen_parameter": 2.07, "slope_cm-1_per_GPa": 13.0, "kinetic_energy_and_motion": "Be 95%; stretches Be–Te"}, {"frequency_cm-1": 415, "symmetry": "E", "allowed_in": "Raman and infrared", "gruneisen_parameter": 1.86, "slope_cm-1_per_GPa": 13.0, "kinetic_energy_and_motion": "Be 94%; stretches Be–Te"}, {"frequency_cm-1": 436, "symmetry": "E", "allowed_in": "Raman and infrared", "gruneisen_parameter": 1.68, "slope_cm-1_per_GPa": 12.2, "kinetic_energy_and_motion": "Be 99%; stretches Be–Te"}, {"frequency_cm-1": 469, "symmetry": "B2", "allowed_in": "Raman and infrared", "gruneisen_parameter": 1.18, "slope_cm-1_per_GPa": 9.3, "kinetic_energy_and_motion": "Be 97%; stretches Be–Te"}], "bulk_modulus_GPa": 60, "percent_change_of_axes_for_1_percent_of_volume": {"a": 0.34, "c": 0.32}}, "ground_state": {"method": "r²SCAN+rVV10", "program": "dft", "energy_above_hull_meV_per_atom": 18, "magnetic_order": "none"}, "notes_on_the_results": {"notes": ["A separate calculation of its harmonic spectrum, by frozen waves, found no imaginary mode at its own wavevectors."]}, "run_times": {"this_property": ["r²SCAN+rVV10 relaxation in a fixed cell, 5 runs (8 atoms, 200 k-points): from 8 s (1 step) to 13 s (3 steps) on 16 vCPUs (AMD EPYC), summing to 49 s.", "r²SCAN+rVV10 finite-difference Γ-point phonons with their ground state, 3 runs (8 atoms, 75 k-points): 32 to 40 s each on 16 vCPUs (AMD EPYC), summing to 1.7 min.", "Together these used 41 vCPU-minutes."]}}